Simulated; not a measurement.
{"formula": "ScNiSn", "space_group": "P-62m", "property": "dilute substitutional solute", "of": {"solute": "V"}, "method": {"name": "r²SCAN supercell, relaxed in a fixed cell and corrected for its strain", "program": "dft", "known_error": "In pure non-magnetic metals, plain r²SCAN missed 22 measured heats of solution by 0.13 eV on average and up to 0.5, 32 changes of volume by 0.6 Å³ and up to 3.8, with transition metals' the worst, and 18 bindings with a vacancy by 0.07 eV and up to 0.2, and all three heats at saturation were 0.3 to 0.7 eV too high; no compound was checked."}, "notes": ["One atom of V took the place of one of Sc or Ni or Sn in a supercell of 54 atoms that repeats every 10.1 Å, and the atoms were relaxed in the fixed cell. Each of four unlike sites was calculated.", "An element's sites are numbered in the order in which the structure lists them.", "The values leave out spin–orbit coupling."], "caution": "Some of these results are doubtful; see the notes after them.", "structure": {"cell": {"a": 7.188, "c": 3.529}, "sites": [["Sc", "3f", 0.396, 0, 0], ["Ni", "1a", 0, 0, 0], ["Ni", "2d", "1/3", "2/3", 0.5], ["Sn", "3g", 0.7297, 0, 0.5]], "relaxed_in": "r²SCAN", "starting_structure": "a calculated one from the Materials Project"}, "values": {"replaces": "Sc", "heat_of_solution_from_its_element_eV": 0.49, "chemical_potential_of_the_replaced_atom_for_that_heat_from_its_element_eV": -1.41, "heat_of_solution_at_saturation_eV": 0.76, "change_of_volume_Å3_per_solute_atom": -5.3, "solute_moment_μB": 2.0}, "ground_state": {"method": "r²SCAN", "program": "dft", "energy_above_hull_meV_per_atom": 0, "magnetic_order": "none"}, "notes_on_the_results": {"notes": ["Its heat of solution on Sc is 0.49 eV, counted from bcc V (space group Im-3m). That is for the growth of the host that favours the solute most, with a chemical potential, counted from the element at 0 K, of −1.41 eV for Sc, in equilibrium with elemental Sn and solid Sc₃Ni₄Sn₃ from our own calculations. The heat would be 0.84 eV on Ni1, 0.88 eV on Sn and 1.02 eV on Ni2, in the growth that favours each. So those differences needn't be site preferences. The V prefers the site of Sc to that of Ni1 by 0.38 eV where the host is grown poorest in Sc, the site of Sc to that of Ni1 by 0.33 eV where it is poorest in Ni, and the site of Ni1 to that of Sn by 0.02 eV where it is poorest in Sn. At saturation the heat on Sc is 0.76 eV, with chemical potentials, counted from the elements at 0 K, of −0.27 eV for V and −1.41 eV for Sc, in equilibrium with solid Sc₃Ni₄Sn₃ from our own calculations, solid ScSn₂ from the Materials Project and solid ScV₆Sn₆ (structure by analogy). That heat depends on how stable solid Sc₃Ni₄Sn₃ and solid ScV₆Sn₆ really are, for which only a predicted structure was used. The higher the heat at saturation, the less dissolves.", "With the V on Sc, relaxing moves the nearest atoms: 5 Ni by between 0.21 Å inwards and 0.16 Å outwards; 6 Sn by up to 0.13 Å inwards. The V ends 0.14 Å off the site, and as nearest neighbours has 5 Ni at 2.64 to 3.03 Å and 6 Sn at 2.95 to 2.99 Å. By the cell's stress and the host's bulk modulus, each atom of V would shrink the crystal by 5.3 Å³, or 30% of a mean atom's volume. The solute is set against the supercell relaxed without it, which lies 0.08 eV under the undistorted crystal. The V has a moment of 1.99 μB. A real solute's may fluctuate or be screened, which this calculation can't show, and its size and heat depend on it. The cell has a net moment of 1.61 μB, along the solute's.", "On Ni1 the V would change the volume by +9.6 Å³, has a moment of 1.98 μB, and has 6 Sn at 2.73 Å and 3 Sc at 2.86 Å. On Sn it would change the volume by −3.4 Å³, has a moment of 1.96 μB, and has 4 Ni at 2.51 to 2.80 Å, 6 Sc at 3.00 to 3.07 Å and 2 Sn at 3.05 Å. On Ni2 it would change the volume by +9.0 Å³, has a moment of 2.58 μB, and has 3 Sn at 2.75 Å, 6 Sc at 2.87 to 2.91 Å and 1 Ni at 3.16 Å.", "No site between the atoms was calculated. Each cell was relaxed again after the V had been pushed 0.3 Å off its place, so that no symmetry could hold it. That lowered the cell's energy by 0.10 eV for the lone V on Sc, and the results above are for that form. A lower form may still have been missed. Zero-point motion and the entropy of vibrations are left out."]}, "run_times": {"this_property": ["Choice of a supercell: 2 s on 16 vCPUs (Intel Xeon).", "r²SCAN single point, 15 runs: from 38 s (9 atoms, 1,050 k-points) to 15 min (54 atoms, 175 k-points, spin-polarised) on 16 vCPUs (AMD EPYC), summing to 58 min.", "r²SCAN relaxation in a fixed cell, 17 runs (54 atoms, 3×3×3 k-mesh): from 42 s (5 steps) to 6.3 min (spin-polarised, 7 steps) on 16 vCPUs (AMD EPYC), summing to 42 min.", "Together these used 26 vCPU-hours.", "Its runs, timed or not, include those on the perfect crystal, but not any shared ones behind its elements' energies and its competing phases."]}}